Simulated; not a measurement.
{"formula": "Ag6BiF12", "space_group": "P-1", "property": "effective masses", "method": {"name": "r²SCAN without spin–orbit coupling or phonons, as the bare bands' conductivity masses, averaged over each edge's carriers at 300 K", "program": "The DFT code and BoltzTraP2 26.3.1", "known_error": "We have no test on magnets or on bands as narrow as its electrons' and holes', whose masses depend strongly on the functional, and whose real carriers often hop as small polarons."}, "notes": ["A carrier's mass is the harmonic mean over directions.", "The distance to the next band is the least at one k-point, among the states within 0.1 eV of the edge.", "The moments are held in their order, which a real crystal may have lost at 300 K. Another order, even of nearly the same energy, can halve or double a heavy mass.", "Values are capped at 50 mₑ. A heavier mass is only rough, and the interpolation's noise can make it far too light.", "The remaining notes are on the crystal's structure and ground state.", "r²SCAN can choose the wrong magnetic order, or give one to a crystal that really has none."], "caution": "Some of these results are doubtful; see the notes after them.", "structure": {"cell": {"a": 6.767, "b": 8.633, "c": 10.451, "alpha": 92.17, "beta": 90.08, "gamma": 106.97}, "sites": [["Ag", "2i", 0.0819, 0.4703, 0.3295], ["Ag", "2i", 0.0925, 0.9916, 0.838], ["Ag", "2i", 0.1887, 0.4027, 0.9823], ["Ag", "2i", 0.1938, 0.8712, 0.4791], ["Ag", "2i", 0.3554, 0.298, 0.6029], ["Ag", "2i", 0.3765, 0.7844, 0.1097], ["Bi", "2i", 0.4542, 0.2133, 0.2365], ["F", "2i", 0.0744, 0.3488, 0.5089], ["F", "2i", 0.0784, 0.5604, 0.143], ["F", "2i", 0.1107, 0.026, 0.612], ["F", "2i", 0.1237, 0.2449, 0.1677], ["F", "2i", 0.1857, 0.944, 0.1808], ["F", "2i", 0.2279, 0.7083, 0.6886], ["F", "2i", 0.2842, 0.2343, 0.8362], ["F", "2i", 0.3143, 0.7211, 0.3578], ["F", "2i", 0.3676, 0.935, 0.892], ["F", "2i", 0.4171, 0.0985, 0.4324], ["F", "2i", 0.44, 0.4305, 0.3469], ["F", "2i", 0.4648, 0.6327, 0.9321]], "relaxed_in": "r²SCAN", "starting_structure": "a calculated one from the Alexandria database"}, "values": {"electron_mass_mₑ": 14, "electron_masses_by_direction_mₑ": {"at 24° from [11−1]": 8.8, "at 3° from [1−1−1]": 10, "at 29° from [101]": "over 50"}, "electron_density_of_states_mass_mₑ": 7.3, "effective_density_of_conduction_states_at_300_K_per_cm3": 4.9e+20, "distance_to_the_next_conduction_band_of_its_spin_eV": 0.0, "hole_mass_mₑ": "over 50", "hole_masses_by_direction_mₑ": {"at 11° from [1−10]": 29, "at 28° from [111]": "over 50", "at 14° from [10−1]": "over 50"}, "hole_density_of_states_mass_mₑ": 19, "effective_density_of_valence_states_at_300_K_per_cm3": 2.1e+21, "distance_to_the_next_valence_band_of_its_spin_eV": 0.0}, "ground_state": {"method": "r²SCAN", "program": "dft", "energy_above_hull_meV_per_atom": 30, "magnetic_order": "antiferromagnetic", "kind_of_order_is_decided_in_this_method": false}, "notes_on_the_results": {"notes": ["Electrons: 8.77 mₑ at 24° from [11−1], 9.99 at 3° from [1−1−1] and 480 at 29° from [101], with a harmonic mean of 13.9. Their density-of-states mass, with all bands and valleys, is 7.27 mₑ. At the edge's own wavevector, the next band of its spin lies 0.11 eV higher. Among the states within 0.1 eV of the edge, that vertical distance falls to zero.", "Holes: 28.9 mₑ at 11° from [1−10], 77 at 28° from [111] and 120 at 14° from [10−1], with a harmonic mean of 54. Their density-of-states mass, with all bands and valleys, is 19.1 mₑ. At the edge's own wavevector, the next band of its spin lies 0.02 eV lower. Among the states within 0.1 eV of the edge, that vertical distance falls to zero.", "The gap of these bands, 0.26 eV, is well under HSE06's, 0.99, so their edges may be other states than the real ones, or have other shapes.", "The magnetic cell is twice as large as the crystal's primitive cell. That folds the bands, so the next band can be the same one, brought from another wavevector.", "The remaining notes are on the crystal's structure and ground state.", "The crystal's relaxation began in space group R-3 with 19 atoms in the primitive cell, and didn't keep that symmetry.", "Against the structure on which the magnetic orders were first compared, the lowest one's relaxation strains the crystal by up to 2.0% and shifts atoms by up to 1.49 Å.", "The ground state's band edges weren't searched for again with spin–orbit coupling, so its gap with that may be too wide.", "Without a U, the gap in r²SCAN of a compound with moments on an open d shell can be several times too narrow."]}, "run_times": {"this_property": ["r²SCAN single point with band energies, 12 runs (76 atoms, 128 k-points, spin-polarised): from 5.6 min (bands at 1 k-point) to 13 min (bands at 80 k-points) on 16 vCPUs (AMD EPYC), summing to 1.8 h.", "BoltzTraP2, band interpolation and Boltzmann transport (76 atoms, 46 bands, 134 irreducible k-points): 5 s on 4 vCPUs (Intel Xeon).", "Together these used 29 vCPU-hours."]}}